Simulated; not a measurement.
{"formula": "Y3Ag2Ga", "space_group": "P-3m1", "property": "optical response and colour of a metal", "method": {"name": "r²SCAN", "program": "dft", "known_error": "In our tests on 21 metals, its reflectance near 633 nm missed the measured one by 4 percentage points in the median, but by 19 to 28 in copper, TiN and AuAl₂, and in an earlier test by 38 in VN."}, "notes": ["The spectrum is that of independent particles, without local fields or spin–orbit coupling. The free electrons' damping isn't calculated, but taken as 0.1 eV. The transitions between bands are smeared by 0.1 eV, and their lifetimes, which would smooth peaks and dips, are left out.", "A reflectance is a flat surface's at normal incidence, and the colour is that of its mirror reflection in daylight. They and ε are means over polarisations. The film is free-standing and has that mean ε, and the sunlight is AM1.5G. The sphere is far smaller than the wavelength, and a value for a range is a mean over photon energy. The dip is the lowest clear local minimum from 390 to 750 nm, and its place is only rough.", "r²SCAN puts the filled d bands of Ag too high, so any transitions from them begin too low, in a true metal by some tenths of an eV.", "The lowest plasmon is taken as the first energy at which ε₁ rises through zero with an ε₂ under 2, or under 5 if that zero is sharp. The strongest peak of energy loss can lie far higher. Over 8 eV ε₁ often grazes zero, so the plasmon can be many eV wide, and another zero could have counted. Its energy hasn't been tested against measurement."], "structure": {"cell": {"a": 5.105, "c": 6.266}, "sites": [["Y", "1a", 0, 0, 0], ["Y", "2d", "1/3", "2/3", 0.3368], ["Ag", "2d", "1/3", "2/3", 0.8363], ["Ga", "1b", 0, 0, 0.5]], "relaxed_in": "r²SCAN", "starting_structure": "a calculated one from the Alexandria database"}, "values": {"unscreened_plasma_energy_of_free_electrons_eV": 3.74, "least_unscreened_plasma_energy_over_polarisations_eV": 3.52, "polarisation_of_plasmon_and_onset": "none, as they are those of the mean ε", "lowest_plasmon_eV": 11.58, "interband_onset_eV": null, "reflectance_percent": {"450 nm": 42, "550 nm": 45, "633 nm": 47, "650 nm": 48}, "permittivity_at_633_nm": {"ε1": -0.23, "ε2": 13}, "dip_in_reflectance": {"wavelength_nm": 410, "reflectance_percent": 41}, "interband_ε2": {"0.5 eV": 42, "0.75 eV": 33, "1 eV": 17, "1.25 eV": 16, "1.5 eV": 17, "2 eV": 13, "3 eV": 11, "5 eV": 5.2}, "plasmonic_quality_−ε1/ε2_at_633_nm": 0.02, "colour_CIELAB": {"L*": 73, "a*": 2, "b*": 3, "C*": 3}, "sunlight_absorbed_by_an_opaque_piece_percent": 47, "daylight_through_a_10_nm_film_percent": 35, "width_of_hyperbolic_range_eV": 0.0, "absorption_of_a_small_sphere_in_water_um2_per_um3": {"400 to 700 nm": 20, "700 to 1350 nm": 8.3}, "mean_interband_ε2_from_800_to_2500_nm": 23}, "ground_state": {"method": "r²SCAN", "program": "dft", "energy_above_hull_meV_per_atom": 23, "magnetic_order": "none"}, "notes_on_the_results": {"notes": ["The free electrons' plasma energy is 3.74 eV (3.9 across c and 3.5 along c). The mean ε₁ first rises through zero at 2.04 eV, but with an ε₂ of 13 that is too damped to count as a plasmon. The lowest zero that is sharp, or has little loss, is the plasmon at 11.58 eV.", "Up to 8 eV, the mean ε₂ of the transitions between bands has a local peak of 7.2 at 5.8 eV. It is already over 1 at 0.3 eV, the lowest energy that is looked at, so no onset is given. A clear window, in which it stays under 1 just above the plasmon, is looked for only where the plasmon lies under 5 eV.", "At 633 nm, by axis, ε is −0.41 + 13i across c and 0.15 + 13i along c.", "Between 0.5 and 5 eV, a small sphere of it in water absorbs with its most prominent peak at 4.92 eV, where its cross-section for each volume is 83 μm² per μm³ and ε is −1.4 + 5.4i for the polarisation that absorbs most. The sphere's plasmon needs ε₁ near −3.5 and a small ε₂.", "From 1.93 eV to 2.07 eV, ε₁ is negative for one polarisation and positive for another, and that is the widest of several such stretches. But to count as hyperbolic it has to be larger in size than ε₂ in both, and no such range is 0.05 eV wide. Within that stretch it comes nearest at 2.01 eV, where ε is −0.24 + 13i across c and 0.25 + 13i along c."]}, "run_times": {"this_property": ["r²SCAN single point with independent-particle optics (6 atoms, 525 k-points, 99 bands, k·p interpolation between the k-points): 55 s on 4 vCPUs (AMD EPYC)."]}}